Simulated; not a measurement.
{"formula": "Sc2Rh3Si5", "space_group": "C2/c", "property": "relaxed structure and formation energy", "method": {"name": "r²SCAN", "program": "dft", "known_error": "On alloys and other crystals with few anions or none in our tests, it missed measured formation enthalpies by 0.05 eV per atom and volumes by 1.5% on average. Its competing phases and elements may have used any of our builds. Put on one zero, their energies agreed within 0.13 meV per atom in nine of ten, but about one magnetic run in fifty ended in another state."}, "notes": ["A learned potential took the relaxation's first steps, and DFT finished it. No distortion of lower symmetry was looked for, except any that an order of spins or orbitals brings, so the crystal may be unstable against one.", "The hull is built from a list of measured and predicted phases of these elements, in the same method. Most of those were relaxed by a learned potential and then loosely by DFT, which in a few left the potential's cell as it was.", "In our tests the cohesive energies of 22 transition metals missed by 0.4 eV per atom on average, and a compound carries its elements' errors in proportion.", "The states at the Fermi level are averaged over about 0.1 eV.", "A label such as Rh1 counts that element's sites, in the structure's order.", "The formation energy is relative to hcp Sc (ferromagnetic in r²SCAN, unlike the real metal; the moments lower that metal by about 40 meV per Sc atom), fcc Rh and diamond Si.", "Our list of phases has no other structure of this formula, so none was compared."], "structure": {"cell": {"a": 10.795, "b": 11.608, "c": 5.526, "beta": 117.29}, "sites": [["Sc", "8f", 0.2309, 0.137, 0.2378], ["Rh", "4e", 0, 0.5016, 0.25], ["Rh", "8f", 0.0999, 0.1408, 0.6287], ["Si", "4e", 0, 0.0147, 0.25], ["Si", "4e", 0, 0.2764, 0.25], ["Si", "4e", 0, 0.7073, 0.25], ["Si", "8f", 0.1659, 0.3974, 0.1635]], "relaxed_in": "r²SCAN", "before_relaxation": {"source": "a calculated one from the Open Quantum Materials Database", "space_group": "C2/c", "cell": {"a": 10.856, "b": 11.699, "c": 5.557, "beta": 117.5}, "sites": [["Sc", "8f", 0.2315, 0.1372, 0.2402], ["Rh", "4e", 0, 0.5005, 0.25], ["Rh", "8f", 0.0986, 0.1415, 0.6277], ["Si", "4e", 0, 0.0146, 0.25], ["Si", "4e", 0, 0.2777, 0.25], ["Si", "4e", 0, 0.7059, 0.25], ["Si", "8f", 0.1674, 0.3982, 0.1642]]}}, "values": {"formation_energy_eV_per_atom": -0.918, "energy_above_hull_meV_per_atom": 12, "cohesive_energy_eV_per_atom": 5.69, "band_gap_eV": 0.0, "states_at_fermi_level_per_eV_per_atom": 0.34, "unenhanced_sommerfeld_coefficient_mJ_per_K2_per_mol_of_atoms": 0.79, "density_g_per_cm3": 5.82, "volume_Å3_per_atom": 15.38, "magnetic_order": "none", "dimensions_of_bonding": 3, "is_polar": false, "nearest_neighbours_Å": {"Rh–Si": 2.29, "Sc–Si": 2.9}, "neighbours": {"Sc": "10 Si at 2.90 to 3.25 Å and 7 Rh at 2.99 to 3.46 Å", "Rh1": "6 Si at 2.38 to 2.61 Å, 2 Rh at 2.76 Å and 4 Sc (2 at 3.28 and 2 at 3.39 Å)", "Rh2": "5 Si at 2.29 to 2.44 Å, 4 Sc at 2.99 to 3.20 Å and 1 Rh at 3.02 Å", "Si1": "4 Rh (2 at 2.35 and 2 at 2.37 Å), 3 Si (2 at 2.78 and 1 at 3.04 Å) and 4 Sc (2 at 2.90 and 2 at 3.23 Å)", "Si2": "3 Rh (2 at 2.44 and 1 at 2.61 Å), 4 Si (2 at 2.49 and 2 at 2.77 Å) and 4 Sc (2 at 3.00 and 2 at 3.15 Å) [1 more Si at 3.04 Å]", "Si3": "3 Rh (2 at 2.32 and 1 at 2.39 Å), 4 Si (2 at 2.48 and 2 at 2.77 Å) and 4 Sc (2 at 2.99 and 2 at 3.25 Å)", "Si4": "3 Rh (1 at 2.29, 1 at 2.38 and 1 at 2.46 Å), 2 Si at 2.48 and 2.49 Å and 4 Sc at 2.93 to 3.09 Å"}, "shortest_distances_of_other_pairs_Å": {"Sc–Sc": 3.79}, "lowest_mixture_of_other_formulas": [{"formula": "ScRhSi2", "space_group": "Pnma", "share_of_atoms": 0.7, "formation_energy_eV_per_atom": -0.95, "structure_is_from": "the Materials Project"}, {"formula": "Rh3Si4", "space_group": "Pnma", "share_of_atoms": 0.175, "formation_energy_eV_per_atom": -0.739, "structure_is_from": "the Materials Project"}, {"formula": "ScRh2Si2", "space_group": "I4/mmm", "share_of_atoms": 0.125, "formation_energy_eV_per_atom": -1.088, "structure_is_by_analogy": true}], "energy_above_that_mixture_meV_per_atom": 12}, "notes_on_the_results": {"notes": ["The relaxed crystal is itself among the listed phases, one built by analogy with a form of Y₂Rh₃Si₅.", "No lower state came from starting with parallel or opposed spins."]}, "run_times": {"relaxation_and_ground_state": ["The learned potential PET-MAD, first guess at the structure, which DFT may not use (20 atoms): 13 s on 4 vCPUs (AMD EPYC).", "r²SCAN single point (20 atoms, 36 k-points, spin-polarised): 20 s on 4 vCPUs (AMD EPYC).", "r²SCAN single point, 12 runs: from 7 s (20 atoms, 120 k-points, light settings) to 54 s (40 atoms, 72 k-points, spin-polarised, light settings) on 16 vCPUs (AMD EPYC), summing to 4.7 min.", "r²SCAN relaxation (20 atoms, 144 k-points, 6 steps): 20 s on 16 vCPUs (AMD EPYC).", "r²SCAN single point with band energies (20 atoms, 168 k-points, bands at 205 k-points): 28 s on 16 vCPUs (AMD EPYC).", "Together these used 91 vCPU-minutes."]}}